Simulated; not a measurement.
{"material": "amorphous Al₀.₇Ta₀.₃O₁.₅₄N₀.₁₇ on GaN", "family": "amorphous insulators on GaN and silicon carbide", "design": {"channel": "GaN", "host": "Al", "guest": "Ta", "share": 0.3, "nitrogen": 0.1}, "what": "one cell of amorphous Al₀.₇Ta₀.₃O₁.₅₄N₀.₁₇", "formula": "Al30Ta13N7O67", "method": "Quenched from the melt with the learned potential PET-MAD, which also gave the vibrations, and relaxed with its cell in r²SCAN (our DFT code). The gap with vibrations is from one snapshot, so its difference from the gap at rest is noisy. A gap is at Γ. It passes over one filled level for every 20 anions, and up to as many empty ones that are spread over fewer than ten atoms. Our DFT code is version 0.2.0, and VASP is version 6.6.1, in our patched build r10. PET-MAD gives forces in two ways, as the gradient of its energy and by a quicker direct prediction, which needn't agree with it. This cell was quenched with the gradient, and the glasses in the method's own check against measurements with the direct forces. The optical permittivity is from r²SCAN in VASP.", "check_against_measurements": {"summary": "Barriers for holes were compared with 18 photoemission values from three groups, mostly of simple oxides on GaN. A change of insulator within one group's values was 0.63 eV off, against 1.03 eV for predicting no change, but among the metal oxides alone it was hardly better than predicting no change. Barriers for electrons failed the same check (1.6 eV off, no better than no change), and oxynitrides, the interface's own dipole and the other properties are unchecked.", "properties": {"barrier for holes": {"bar": "missed, with an error in a change of 0.63 eV, where 0.5 was allowed and predicting no change gives 1.03", "least_change_taken_as_resolved": "0.65 eV"}}, "failed": {"barrier for electrons": "an error in a change of 1.63 eV, against a bar of 0.50 and 1.60 for predicting no change"}}, "known_limit": "Against 12 measured cases on GaN and SiC, ten of this method's conduction edges were within about 0.8 eV, as often high as low. MgO's was about 3 eV too low, and that of an oxide of Al and Ti 1.5 eV too high. So a change in the barrier for electrons between insulators was no better than predicting none.", "caveats": ["By our own rule, a cell is partly crystallised if its cations' strongest Bragg peak is over half a perfect crystal's. Glassy ones have 0.15 to 0.4 of it, and some lie between.", "The hybrid's gaps of these glasses can miss those of real films by about 2 eV either way. Silica's is 9.9 eV against a measured 8.9 (Afanas'ev and Stesmans, 2000), and MgO's barriers on GaN are 2.3 eV for holes and 0.1 for electrons, against a measured 1.2 and 2.8 (Supardan and colleagues, 2019)."], "quench_ps": 14.4, "partly_crystallised": false, "density_g_cm3": 5.039, "optical_permittivity_zz": 3.449, "gap_ev": {"r2scan": 4.141, "hse06": 5.182, "dielectric_dependent_pbe0": 6.303, "dielectric_dependent_pbe0_with_vibrations": 6.283}, "cations": {"Al": {"anions_around": 4.4, "median_bond_angstrom": 1.807}, "Ta": {"anions_around": 5.769, "median_bond_angstrom": 1.982}}, "largest_force_left_ev_angstrom": 0.05, "structure_from_learned_potential": {"lattice_angstrom": [[11.283, 0.0, 0.0], [0.0, 11.283, 0.0], [0.0, 0.0, 11.283]], "sites_fractional": [["O", 0.0234, 0.054, 0.1912], ["Al", 0.8901, 0.031, 0.816], ["O", 0.6253, 0.8656, 0.3553], ["O", 0.9156, 0.7163, 0.7093], ["Al", 0.9198, 0.0418, 0.3041], ["O", 0.8263, 0.3641, 0.2779], ["Ta", 0.1375, 0.4463, 0.7131], ["Ta", 0.5912, 0.0301, 0.9365], ["Al", 0.1364, 0.1594, 0.755], ["O", 0.8746, 0.7499, 0.3075], ["O", 0.3802, 0.6674, 0.8336], ["Al", 0.5237, 0.7457, 0.2894], ["O", 0.3172, 0.5485, 0.3778], ["Ta", 0.4822, 0.4935, 0.372], ["O", 0.9125, 0.279, 0.4981], ["O", 0.1331, 0.1128, 0.5971], ["Al", 0.3059, 0.0624, 0.4406], ["Al", 0.3909, 0.0499, 0.7199], ["N", 0.7373, 0.0871, 0.8705], ["Ta", 0.2828, 0.5891, 0.215], ["O", 0.9689, 0.8539, 0.5271], ["O", 0.1839, 0.9263, 0.0683], ["O", 0.6393, 0.7568, 0.1652], ["O", 0.9951, 0.4035, 0.0678], ["O", 0.6212, 0.2208, 0.2525], ["Ta", 0.933, 0.7435, 0.9123], ["O", 0.7317, 0.2501, 0.6879], ["O", 0.1408, 0.7651, 0.8734], ["Ta", 0.161, 0.3686, 0.9781], ["O", 0.5233, 0.4263, 0.7925], ["O", 0.1349, 0.8766, 0.6609], ["Al", 0.8655, 0.4562, 0.983], ["O", 0.5033, 0.81, 0.6049], ["O", 0.5483, 0.8568, 0.9148], ["O", 0.5721, 0.6524, 0.4108], ["O", 0.4875, 0.1585, 0.946], ["O", 0.9494, 0.6097, 0.5115], ["Al", 0.6837, 0.0834, 0.6913], ["Ta", 0.0087, 0.6732, 0.367], ["O", 0.0141, 0.5358, 0.2829], ["O", 0.4885, 0.263, 0.6515], ["Ta", 0.6079, 0.6649, 0.5808], ["Al", 0.9673, 0.4007, 0.2265], ["Al", 0.3889, 0.3168, 0.7734], ["O", 0.0007, 0.7514, 0.0625], ["Al", 0.7158, 0.0999, 0.2025], ["Al", 0.7883, 0.2762, 0.4018], ["Ta", 0.0935, 0.0633, 0.0437], ["O", 0.9085, 0.5758, 0.8976], ["O", 0.8098, 0.9632, 0.2199], ["O", 0.6626, 0.3297, 0.4768], ["N", 0.112, 0.3054, 0.8333], ["Al", 0.5833, 0.5236, 0.1154], ["O", 0.8053, 0.9762, 0.6859], ["O", 0.5152, 0.5012, 0.5494], ["Al", 0.0851, 0.9666, 0.5341], ["Al", 0.6969, 0.3455, 0.1754], ["O", 0.1456, 0.0412, 0.8624], ["O", 0.5519, 0.3735, 0.0741], ["O", 0.7777, 0.7758, 0.9565], ["O", 0.3047, 0.1758, 0.7556], ["Al", 0.82, 0.1926, 0.9651], ["Al", 0.7489, 0.8285, 0.2592], ["O", 0.2564, 0.6752, 0.058], ["Al", 0.4419, 0.2763, 0.0346], ["Al", 0.0658, 0.7368, 0.6154], ["N", 0.1684, 0.2142, 0.0814], ["O", 0.4214, 0.3377, 0.3583], ["O", 0.6349, 0.0451, 0.5427], ["O", 0.2036, 0.9445, 0.4272], ["O", 0.7374, 0.7589, 0.5577], ["O", 0.1281, 0.3508, 0.5685], ["Ta", 0.524, 0.9522, 0.4694], ["O", 0.3802, 0.0144, 0.5703], ["Al", 0.88, 0.2943, 0.7387], ["Al", 0.2464, 0.8001, 0.3863], ["N", 0.4545, 0.6044, 0.2089], ["O", 0.3442, 0.9106, 0.7884], ["O", 0.6231, 0.0208, 0.0977], ["O", 0.614, 0.4628, 0.2667], ["O", 0.7728, 0.2167, 0.1051], ["Al", 0.4637, 0.8009, 0.7743], ["N", 0.2357, 0.4313, 0.1591], ["Al", 0.2426, 0.655, 0.9032], ["Al", 0.184, 0.8983, 0.8066], ["O", 0.5701, 0.6119, 0.9836], ["Al", 0.1457, 0.7815, 0.1072], ["N", 0.4501, 0.0614, 0.364], ["Al", 0.4792, 0.2035, 0.3002], ["O", 0.1226, 0.6059, 0.6827], ["O", 0.2297, 0.1886, 0.3852], ["O", 0.8022, 0.136, 0.3377], ["O", 0.1464, 0.7191, 0.4788], ["Al", 0.8783, 0.5667, 0.6469], ["O", 0.7235, 0.5305, 0.6367], ["O", 0.1693, 0.5185, 0.8958], ["Al", 0.5088, 0.5708, 0.845], ["O", 0.9446, 0.0972, 0.9668], ["O", 0.748, 0.4747, 0.0832], ["O", 0.9439, 0.432, 0.6957], ["O", 0.4005, 0.8131, 0.3638], ["Ta", 0.2301, 0.2773, 0.2271], ["O", 0.8418, 0.3279, 0.8912], ["O", 0.9592, 0.1575, 0.7424], ["Al", 0.849, 0.8413, 0.6247], ["O", 0.0057, 0.0647, 0.4312], ["O", 0.3845, 0.2153, 0.1709], ["Al", 0.6339, 0.7547, 0.0049], ["O", 0.3364, 0.3419, 0.9364], ["O", 0.5784, 0.6765, 0.7529], ["O", 0.5432, 0.0353, 0.7551], ["Ta", 0.61, 0.3677, 0.6292], ["O", 0.0659, 0.3004, 0.3041], ["O", 0.2987, 0.4268, 0.7092], ["Ta", 0.0679, 0.2295, 0.473], ["O", 0.9581, 0.8967, 0.8445], ["N", 0.1667, 0.7266, 0.261]]}, "structure_after_r2scan": {"lattice_angstrom": [[11.212, -0.064, 0.126], [-0.064, 11.254, -0.068], [0.126, -0.068, 11.315]], "sites_fractional": [["O", 0.0285, 0.0484, 0.191], ["Al", 0.8899, 0.0296, 0.8155], ["O", 0.6268, 0.8676, 0.3554], ["O", 0.9164, 0.7141, 0.7069], ["Al", 0.9205, 0.0408, 0.3027], ["O", 0.8248, 0.3706, 0.2796], ["Ta", 0.1406, 0.446, 0.7118], ["Ta", 0.5894, 0.0302, 0.9376], ["Al", 0.1378, 0.1584, 0.7519], ["O", 0.8762, 0.7532, 0.3084], ["O", 0.3812, 0.6661, 0.8354], ["Al", 0.524, 0.7467, 0.2914], ["O", 0.3094, 0.5481, 0.3776], ["Ta", 0.4763, 0.4964, 0.3756], ["O", 0.9122, 0.2813, 0.4976], ["O", 0.1377, 0.1133, 0.5923], ["Al", 0.3026, 0.0673, 0.448], ["Al", 0.3923, 0.0476, 0.7224], ["N", 0.7368, 0.0885, 0.8698], ["Ta", 0.2801, 0.5895, 0.2152], ["O", 0.9704, 0.8488, 0.5243], ["O", 0.1868, 0.9244, 0.0589], ["O", 0.6404, 0.7563, 0.1661], ["O", 0.9944, 0.4043, 0.0677], ["O", 0.6209, 0.2224, 0.254], ["Ta", 0.9349, 0.7437, 0.9142], ["O", 0.7336, 0.2487, 0.6873], ["O", 0.1381, 0.7615, 0.8693], ["Ta", 0.1596, 0.368, 0.9748], ["O", 0.5247, 0.4274, 0.7922], ["O", 0.1332, 0.8785, 0.6601], ["Al", 0.8661, 0.4565, 0.9842], ["O", 0.5015, 0.8064, 0.6087], ["O", 0.5466, 0.8558, 0.9182], ["O", 0.5678, 0.655, 0.4126], ["O", 0.4849, 0.1574, 0.9472], ["O", 0.9474, 0.6039, 0.5082], ["Al", 0.6853, 0.0817, 0.691], ["Ta", 0.0086, 0.6759, 0.3688], ["O", 0.0203, 0.5395, 0.279], ["O", 0.4914, 0.2594, 0.6545], ["Ta", 0.6061, 0.6639, 0.5818], ["Al", 0.9677, 0.4037, 0.2266], ["Al", 0.3902, 0.3165, 0.7736], ["O", 0.9995, 0.7552, 0.0641], ["Al", 0.7168, 0.1027, 0.2016], ["Al", 0.7906, 0.2784, 0.4007], ["Ta", 0.0918, 0.0592, 0.0385], ["O", 0.9109, 0.5761, 0.899], ["O", 0.8101, 0.9645, 0.2162], ["O", 0.6645, 0.3278, 0.4777], ["N", 0.1129, 0.3048, 0.8302], ["Al", 0.5831, 0.5254, 0.1167], ["O", 0.8065, 0.9728, 0.686], ["O", 0.5162, 0.5002, 0.5504], ["Al", 0.0827, 0.9667, 0.5335], ["Al", 0.6951, 0.3491, 0.1784], ["O", 0.1441, 0.0407, 0.8584], ["O", 0.5501, 0.3746, 0.0763], ["O", 0.7775, 0.7767, 0.9568], ["O", 0.3057, 0.1739, 0.756], ["Al", 0.8197, 0.1937, 0.9652], ["Al", 0.751, 0.8292, 0.2584], ["O", 0.2513, 0.6721, 0.0576], ["Al", 0.44, 0.2775, 0.035], ["Al", 0.0687, 0.7358, 0.6163], ["N", 0.1665, 0.2121, 0.0736], ["O", 0.4254, 0.3383, 0.3687], ["O", 0.6364, 0.0438, 0.5436], ["O", 0.2028, 0.9464, 0.4272], ["O", 0.7381, 0.7564, 0.5548], ["O", 0.1305, 0.3486, 0.5679], ["Ta", 0.522, 0.9544, 0.4694], ["O", 0.3776, 0.0122, 0.5731], ["Al", 0.8812, 0.2931, 0.7385], ["Al", 0.2473, 0.8026, 0.3877], ["N", 0.4514, 0.6078, 0.2092], ["O", 0.3434, 0.9083, 0.7905], ["O", 0.6235, 0.023, 0.0971], ["O", 0.6097, 0.4671, 0.2677], ["O", 0.774, 0.2211, 0.1056], ["Al", 0.4649, 0.8005, 0.7764], ["N", 0.2366, 0.4277, 0.1591], ["Al", 0.2409, 0.6549, 0.9032], ["Al", 0.182, 0.8966, 0.8054], ["O", 0.5701, 0.6121, 0.9849], ["Al", 0.1457, 0.7831, 0.1087], ["N", 0.4493, 0.0649, 0.3694], ["Al", 0.4769, 0.2058, 0.3019], ["O", 0.126, 0.6054, 0.6793], ["O", 0.2282, 0.1881, 0.3801], ["O", 0.8056, 0.1395, 0.3335], ["O", 0.148, 0.7173, 0.4783], ["Al", 0.8789, 0.5633, 0.6457], ["O", 0.7228, 0.5288, 0.6385], ["O", 0.1687, 0.5175, 0.8933], ["Al", 0.5112, 0.572, 0.8464], ["O", 0.9428, 0.0974, 0.9672], ["O", 0.7474, 0.4775, 0.085], ["O", 0.9452, 0.4314, 0.6958], ["O", 0.402, 0.8156, 0.3686], ["Ta", 0.224, 0.2724, 0.2208], ["O", 0.8427, 0.3283, 0.891], ["O", 0.9602, 0.1559, 0.7408], ["Al", 0.8492, 0.8371, 0.6239], ["O", 0.0015, 0.0634, 0.4329], ["O", 0.384, 0.2156, 0.1731], ["Al", 0.6327, 0.7561, 0.0068], ["O", 0.3371, 0.3421, 0.9356], ["O", 0.5824, 0.6789, 0.7552], ["O", 0.5444, 0.0301, 0.7563], ["Ta", 0.6133, 0.3665, 0.6298], ["O", 0.061, 0.2994, 0.3028], ["O", 0.302, 0.4247, 0.7069], ["Ta", 0.0672, 0.2295, 0.4705], ["O", 0.9586, 0.897, 0.8457], ["N", 0.1686, 0.733, 0.2615]]}, "run_times": ["r²SCAN and HSE06 on the channel's crystal in our DFT code (4 atoms): 11 s on 16 vCPUs (Intel Xeon).", "melt and quench of the insulator on the channel with PET-MAD, 10 runs (296 atoms): 775 to 1,943 s each on 16 vCPUs (AMD EPYC, Intel Xeon).", "r²SCAN relaxation of the stack in our DFT code, 10 runs (386 atoms): 310 to 658 s each on 16 vCPUs (AMD EPYC, Intel Xeon).", "melt, quench and vibrations of the glass with PET-MAD, on its energy's gradient, 6 runs (117 atoms): 4,032 to 4,172 s each on 4 vCPUs (AMD EPYC).", "r²SCAN relaxation of the glass in our DFT code, 6 runs (117 atoms): 102 to 242 s each on 16 vCPUs (AMD EPYC, Intel Xeon).", "levels of the glass in our DFT code, once with HSE06 and twice with dielectric-dependent PBE0, 6 runs (117 atoms): 168 to 383 s each on 16 vCPUs (AMD EPYC, Intel Xeon)."]}